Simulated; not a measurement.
{"formula": "KZnMnBr5", "space_group": "C2/c", "property": "magnetic ordering temperature, exchange couplings and magnons", "method": {"name": "r²SCAN+U+rVV10 (U = 1.7 eV on Mn) fit to collinear orders' energies, with a classical Monte Carlo", "program": "The DFT code and UppASD 6.0.2", "known_error": "On oxides and fluorides with a U it was mostly too low, and came within a quarter of the measured ordering temperature for 7 of 9 in our first test but only 1 of 11 in a second, where it gave 0.1 to 2 times the measured one, and it was far too high for a ferromagnetic iodide."}, "notes": ["The couplings are from the energies of collinear orders, with the relaxed crystal held. 14 runs were made, in cells of up to 32 atoms. The k-meshes have 12 to 27 points.", "The magnons are from linear spin-wave theory without anisotropy.", "The Curie–Weiss temperature is much rougher than an ordering temperature, and can have the wrong sign where couplings compete.", "A coupling's neighbours are the number of such pairs that an atom of its first site has, on average.", "With the same couplings, quantum spins S would have mean-field and Curie–Weiss temperatures (S + 1)/S times as large as these classical ones.", "With a U the couplings and magnons may still be too strong. Classical spins order too low, which can hide that in the temperature.", "The remaining notes are on the crystal's structure and ground state.", "In our tests on five chlorides and bromides, the gap in r²SCAN with a U was up to 1.5 eV too narrow.", "r²SCAN+U+rVV10 can choose the wrong magnetic order, or give one to a crystal that really has none."], "values": {"neel_temperature_K": 13, "mean_field_temperature_K": 40, "curie_weiss_temperature_K": -43, "model_keeps_the_order": true, "magnon_bandwidth_meV": 4.3, "fastest_magnon_speed_km_per_s": 3.0, "slowest_magnon_speed_km_per_s": 0.73, "mean_spins_with_what_they_induce_μB": {"Mn": 5.0}, "chief_couplings": [{"pair": "Mn–Mn", "distance_Å": 4.79, "neighbours": 2, "spins": "opposed", "J_meV": -4.91}, {"pair": "Mn–Mn", "distance_Å": 7.48, "neighbours": 2, "spins": "opposed", "J_meV": -0.35}, {"pair": "Mn–Mn", "distance_Å": 7.48, "neighbours": 2, "spins": "opposed", "J_meV": -0.08}, {"pair": "Mn–Mn", "distance_Å": 7.91, "neighbours": 4, "spins": "parallel", "J_meV": -0.09}, {"pair": "Mn–Mn", "distance_Å": 8.46, "neighbours": 2, "spins": "opposed", "J_meV": -0.06}, {"pair": "Mn–Mn", "distance_Å": 9.02, "neighbours": 2, "spins": "parallel", "J_meV": -0.03}]}, "structure": {"cell": {"a": 9.016, "b": 11.936, "c": 9.579, "beta": 112.19}, "sites": [["K", "4e", 0, 0.3506, 0.25], ["Zn", "4e", 0, 0.6852, 0.25], ["Mn", "4a", 0, 0, 0], ["Br", "4e", 0, 0.0799, 0.25], ["Br", "8f", 0.1225, 0.2047, 0.6134], ["Br", "8f", 0.1874, 0.4294, 0.9473]], "relaxed_in": "r²SCAN+U+rVV10 (U = 1.7 eV on Mn)", "starting_structure": "a calculated one from the Alexandria database"}, "ground_state": {"method": "r²SCAN+U+rVV10", "program": "dft", "energy_above_hull_meV_per_atom": 24, "magnetic_order": "antiferromagnetic"}, "notes_on_the_results": {"notes": ["They are fitted to E = −Σ J e·e over pairs of unit vectors, so a positive J favours parallel spins. There are 6 couplings, out to 9.0 Å, which take in those of longer bonds. The fit misses the energies by 0.01 meV per spin, where those energies span 11 meV per spin.", "All of one atom's couplings add up to: Mn +10.4 meV. In such a sum each counts as positive where it favours this order. In the model, parallel spins lie 11 meV per spin above this order, with the structure held.", "In the model this order is stable against every small turn, so no spiral, canting or other order lies lower."]}, "run_times": {"this_property": ["r²SCAN+U+rVV10 single point, 14 runs (spin-polarised): from 7 s (16 atoms, 3×3×3 k-mesh) to 38 s (32 atoms, 12 k-points) on 16 vCPUs, summing to 4.4 min.", "UppASD, classical Heisenberg Monte Carlo temperature scan with the model's ground state and spin waves (4 spins and 28 couplings per cell, supercells of some thousands of spins): 21 s on 16 vCPUs (AMD EPYC).", "Together these used 77 vCPU-minutes."]}}